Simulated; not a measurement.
{"formula": "Sr3MnN3", "space_group": "P6_3/m", "property": "magnetic moments under pressure", "method": {"name": "r²SCAN, from cells of slightly less and more volume with the shape and atoms relaxed, at 0 K", "program": "dft", "known_error": "In our tests of r²SCAN on three strongly magnetic metals, the net moment's fall with pressure was within 12% of the measured one in two of them, but three times too small in YFe₂, and in 29 crystals whose d ln m/d ln V was 1 or more, another meta-GGA found no magnetic order in half, and typically differed by a factor of two in the rest."}, "notes": ["The remaining notes are on the crystal's structure and ground state.", "r²SCAN can give a metal moments that are too large, or that the real one lacks, and can choose the wrong order."], "caution": "The crystal's structure or ground state is in some doubt; see the notes after the results.", "structure": {"cell": {"a": 7.633, "c": 5.274}, "sites": [["Sr", "6h", 0.3633, 0.0889, 0.25], ["Mn", "2c", "1/3", "2/3", 0.25], ["N", "6h", 0.1203, 0.6942, 0.25]], "relaxed_in": "r²SCAN", "starting_structure": "a calculated one from the Materials Project"}, "values": {"log_moment_slope_with_log_volume": null, "hydrostatic_bulk_modulus_GPa": null}, "ground_state": {"method": "r²SCAN", "program": "dft", "energy_above_hull_meV_per_atom": 0, "magnetic_order": "ferromagnetic"}, "notes_on_the_results": {"notes": ["Under pressure the cell's shape doesn't follow smoothly, so the numbers that follow may be far off, and don't count as results. With 2% less and more volume (steps of 0.02 in ln V), and the shape and atoms relaxed, in the same magnetic order, the pressure changes by +1.42 and −1.14 GPa, which is a bulk modulus of 64.1 GPa. Each 1% of volume changes a by 0.50% and c by 0.00%. The integral of the spin density's size, which is 0.34 μB per atom, changes by −0.41% when squeezed and by +0.39% when stretched, so d ln m/d ln V is 0.20. The net moment doesn't change.", "The remaining notes are on the crystal's structure and ground state.", "Learned potentials relaxed some other structures of this formula and put them higher, and DFT didn't calculate them, so one may still be lower.", "Without a U, r²SCAN may turn an insulating nitride with moments into a metal: in our tests HSE06 opened a gap of over 0.3 eV in 12 of 40 such metals."]}, "run_times": {"this_property": ["r²SCAN relaxation in a fixed cell, 7 runs (14 atoms, 490 k-points, spin-polarised): from 26 s (3 steps) to 58 s (4 steps) on 16 vCPUs (AMD EPYC), summing to 3.9 min."]}}